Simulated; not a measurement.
{"formula": "K3AlF6", "space_group": "I4/m", "property": "relaxed structure and ground state", "method": {"name": "PBE", "program": "dft", "in_general": "The crystal is relaxed with density functional theory in a plane-wave PAW code, using PBE, a GGA functional, with spin. DFT starts from a learned potential's guess (PET-MAD or PET-OMat) where that lies near the starting structure, and from the starting structure too where the guess goes far. A few collinear magnetic orders are tried wherever a moment survives, and the relaxation keeps the starting symmetry unless such an order lowers it. All this is at 0 K, for perfectly ordered crystals, without zero-point energy, spin–orbit coupling, a Hubbard U or long-range dispersion forces.", "caveats": ["This is β-K₃AlF₆, which is stable only when hot. The form at room temperature is a far larger superstructure, with other rotations of the AlF₆ octahedra."]}, "values": {"volume_Å3_per_atom": 16.06, "density_g_per_cm3": 2.67, "formation_energy_eV_per_atom": -3.157, "band_gap_eV": 6.39, "least_direct_gap_eV": 6.39, "magnetic_order": "none"}, "structure": {"cell": {"a": 13.559, "c": 8.736}, "sites": [["K", "2a", 0, 0, 0], ["K", "4d", 0, 0.5, 0.25], ["K", "8h", 0.2351, 0.4102, 0], ["K", "16i", 0.1026, 0.2173, 0.2291], ["Al", "2b", 0, 0, 0.5], ["Al", "8h", 0.0938, 0.6977, 0], ["F", "4e", 0, 0, 0.2917], ["F", "8h", 0.0317, 0.3563, 0], ["F", "8h", 0.0366, 0.8192, 0], ["F", "8h", 0.1476, 0.5755, 0], ["F", "8h", 0.2176, 0.7557, 0], ["F", "8h", 0.3783, 0.5634, 0], ["F", "16i", 0.095, 0.6991, 0.2116]], "relaxed_in": "PBE", "starting_structure": "a calculated one from the Materials Project", "before_relaxation": {"space_group": "I4/m", "cell": {"a": 13.239, "c": 8.56}, "sites": [["K", "2a", 0, 0, 0], ["K", "4d", 0, 0.5, 0.25], ["K", "8h", 0.2368, 0.412, 0], ["K", "16i", 0.1064, 0.2148, 0.226], ["Al", "2b", 0, 0, 0.5], ["Al", "8h", 0.0927, 0.6957, 0], ["F", "4e", 0, 0, 0.2902], ["F", "8h", 0.0385, 0.3467, 0], ["F", "8h", 0.0479, 0.8236, 0], ["F", "8h", 0.1353, 0.5682, 0], ["F", "8h", 0.2222, 0.7432, 0], ["F", "8h", 0.3762, 0.5618, 0], ["F", "16i", 0.0942, 0.6976, 0.2126]]}}, "notes_on_the_results": {"notes": ["Relaxed K₃AlF₆: space group I4/m, 50 atoms in the primitive cell, 16.06 Å³ per atom, 2.67 g/cm³", "Neighbours: K1 has 6 F (4 at 2.50 and 2 at 2.55 Å) [KF₆ octahedron]. K2 has 12 F (4 at 2.96, 4 at 3.01 and 4 at 3.13 Å) [distorted KF₁₂ cuboctahedron]. K3 has 7 F at 2.54 to 2.85 Å [distorted KF₇ pentagonal bipyramid]. K4 has 11 F at 2.75 to 3.34 Å. Al1 and Al2 have 6 F at 1.81 to 1.86 Å [AlF₆ octahedron]. F1 and F4 have 1 Al at 1.81 to 1.82 Å and 5 K (1 at 2.54 to 2.55 and 4 at 3.01 to 3.30 Å). F2 has 1 Al at 1.85 Å and 5 K (1 at 2.85, 2 at 2.91 and 2 at 2.96 Å). F3 and F5 have 1 Al at 1.82 to 1.85 Å and 5 K (3 at 2.50 to 2.80 and 2 at 3.27 to 3.34 Å). F6 has 1 Al at 1.86 Å and 4 K (2 at 2.75, 1 at 2.77 and 1 at 2.84 Å). F7 has 1 Al at 1.85 Å and 5 K (1 at 2.57 and 4 at 2.91 to 3.16 Å). The shortest K–Al distance is 3.53 Å and K–K 3.58 Å.", "Formation energy: −3.157 eV per atom, from bcc K (space group Im-3m), fcc Al (space group Fm-3m) and F₂ molecules.", "Magnetism: no moments survive from a start with parallel spins.", "Band gap (PBE): 6.39 eV, direct, at Γ."]}, "run_times": {"this_calculation": ["The learned potential PET-MAD, first guess at the structure, which DFT may not use (50 atoms): 13 s on 4 vCPUs (Intel Xeon).", "PBE single point, 2 runs (50 atoms): 12 s (3×3×3 k-mesh, spin-polarised) and 13 s (45 k-points) on 16 vCPUs.", "PBE relaxation (50 atoms, 3×3×3 k-mesh, 6 steps): 11 s on 16 vCPUs (AMD EPYC).", "PBE single point with band energies, 2 runs (50 atoms, 3×3×3 k-mesh): 8 s (bands at 3 k-points) and 18 s (bands at 38 k-points) on 16 vCPUs (AMD EPYC).", "Together these used 17 vCPU-minutes."]}}